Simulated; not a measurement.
{"formula": "Ta6Cr5Ru", "space_group": "Immm", "property": "Mössbauer parameters", "of": {"nucleus": "99Ru"}, "method": {"name": "r²SCAN", "program": "dft", "known_error": "In our tests its isomer shifts missed 11 measured ones by 0.06 mm/s on average, of a range of 1.9."}, "notes": ["The parameters are for atoms at rest. Velocities are for the γ ray of 89.4 keV. The coupling is eQVzz, for the excited level's tabulated quadrupole moment Q of +231 mb (Stone, IAEA, INDC(NDS)-0833, 2021).", "The hyperfine field rests on the calculated magnetic order, leaves out its orbital and dipolar parts, which can be as large, and isn't given as a value. In our tests on two oxides, with parallel spins, it was 0.9 and 2.9 times the measured one.", "The isomer shift is against Ru metal, from the density at the nucleus by a straight line that is fitted to the measured shifts of 11 sites. Four of those are complex ions, which we calculated in salts of our own choice. We haven't compared this nucleus's calculated couplings with measured ones.", "Spin–orbit coupling is left out, which can move the gradients at and beside Ta. In our tests it moved some heavy elements' by next to nothing, and Bi's in Bi₂Se₃ by over half.", "The gradients are those of the magnetic state, whose order, uneven filling of the orbitals or slight distortion can give a site a gradient or an asymmetry that the structure's symmetry forbids.", "The remaining notes are on the crystal's structure and ground state.", "r²SCAN puts the magnetic metals Cr, Fe and Co too low in energy beside many of their compounds, so one that has been made can seem unstable, most of all where that element is among its competing phases.", "r²SCAN can give a metal moments that are too large, or that the real one lacks, and can choose the wrong order."], "values": {"sites": {"Ru": {"isomer_shift_mm_per_s": 0.15, "quadrupole_coupling_mm_per_s": -0.03, "Vzz_1e21_V_per_m2": -0.41, "asymmetry": 0.58, "Vzz_axis": "along c", "contact_hyperfine_field_T": null}}}, "structure": {"cell": {"a": 4.396, "b": 6.213, "c": 13.135}, "sites": [["Ta", "4g", 0, 0.2459, 0], ["Ta", "8l", 0, 0.2521, 0.3318], ["Cr", "2b", 0, 0.5, 0.5], ["Cr", "4i", 0, 0, 0.1661], ["Cr", "4j", 0.5, 0, 0.3323], ["Ru", "2c", 0.5, 0.5, 0]], "relaxed_in": "r²SCAN", "starting_structure": "a guess, made by putting other elements into a known structure and scaling its cell"}, "ground_state": {"method": "r²SCAN", "program": "dft", "energy_above_hull_meV_per_atom": 63, "magnetic_order": "ferromagnetic"}, "notes_on_the_results": {"notes": ["At Ru the calculation gives a contact hyperfine field of −1.4 T, counted as positive along the crystal's net spin moment.", "By Löwdin's projections, Ru's d orbitals hold 7.31 electrons, and dxy + dx²−y² − (dxz + dyz)/2 − dz² is −0.01, with z along the axis of Vzz. These counts move charge from anions to cations, so they compare only between sites with like neighbours, and to about 0.03 electron. A positive imbalance makes Vzz more positive, but uneven p orbitals, which aren't counted, often outweigh it."]}, "run_times": {"this_property": ["r²SCAN single point with electric field gradients, 2 runs (12 atoms, spin-polarised): 44 s (480 k-points) and 95 s (1,080 k-points) on 16 vCPUs (AMD EPYC).", "r²SCAN single point (12 atoms, 576 k-points, spin-polarised): 65 s on 16 vCPUs (AMD EPYC).", "Together these used 54 vCPU-minutes."]}}